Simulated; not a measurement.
{"formula": "KSrLaBr6", "space_group": "P-31c", "property": "band gap", "method": {"name": "HSE06, without phonons or spin–orbit coupling, but for the values that name the coupling", "program": "dft"}, "notes": ["The change that spin–orbit coupling makes to the gap is from HSE06 made self-consistent with it."], "values": {"band_gap_eV": 5.58, "gap_type": "indirect", "valence_top_at": "Γ", "conduction_bottom_at": "M", "least_direct_gap_eV": 5.67, "least_direct_gap_at": "M", "band_gap_with_spin_orbit_eV": 5.48, "least_direct_gap_with_spin_orbit_eV": 5.61}, "structure": {"cell": {"a": 7.766, "c": 13.324}, "sites": [["K", "2b", 0, 0, 0], ["Sr", "2c", "1/3", "2/3", 0.25], ["La", "2d", "2/3", "1/3", 0.25], ["Br", "12i", 0.009, 0.3644, 0.626]], "relaxed_in": "r²SCAN+rVV10", "starting_structure": "a calculated one from the Alexandria database"}, "ground_state": {"method": "r²SCAN+rVV10", "program": "dft", "energy_above_hull_meV_per_atom": 74, "band_gap_eV": 4.45, "magnetic_order": "none"}, "notes_on_the_results": {"on_the_method": {"known_error": "In our tests on ten ionic halides to which it gave 4 to 6 eV, HSE06 was 1.1 to 2.6 eV narrower than the measured band gap."}}, "run_times": {"this_property": ["HSE06 single point with band energies (18 atoms, 12 k-points, bands at 2 k-points): 16 s on 16 vCPUs (AMD EPYC).", "r²SCAN+SOC single point with band energies (18 atoms, 12 k-points, with a search for the band edges over many further k-points): 41 s on 16 vCPUs (Intel Xeon).", "HSE06+SOC single point with band energies (18 atoms, 12 k-points, bands at 1 k-point): 65 s on 32 vCPUs (AMD EPYC).", "r²SCAN single point, 2 runs (18 atoms): 11 s (18 k-points) and 19 s (75 k-points) on 4 vCPUs (Intel Xeon).", "r²SCAN single point with band energies, 2 runs (18 atoms, 18 k-points): 7 s (bands at 33 k-points) and 12 s (bands at 19 k-points) on 16 vCPUs.", "Together these used 57 vCPU-minutes."]}}